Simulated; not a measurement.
{"formula": "Sr3LaV4O12", "space_group": "I4/m", "property": "electric field gradients and quadrupole couplings", "method": {"name": "r²SCAN+U (U = 1 eV on V)", "program": "dft", "known_error": "In our tests on 74 crystals, none a known magnet or with a U, 83 quadrupole couplings lay typically 10% from the measured ones, but small ones can be far off, and in four salts with nearly degenerate d orbitals Fe's Mössbauer splittings were mostly 1.6 to 3 times too large."}, "notes": ["The gradients are for atoms at rest. Vzz is the tensor's principal value of largest size. A coupling is the size of eQVzz/h, for the isotope's tabulated quadrupole moment Q (Stone, IAEA, INDC(NDS)-0833, 2021). A site's number counts its element's sites in the structure's order.", "The remaining notes are on the crystal's structure and ground state.", "r²SCAN+U can choose the wrong magnetic order, or give one to a crystal that really has none.", "A U can give moments to a compound with one d electron that really has none, as it does the metal SrVO₃, and VO₂, whose ions really pair.", "With a U, an order of the d orbitals can distort a crystal far more than it really does."], "caution": "Some of these results are doubtful; see the notes after them.", "values": {"sites": {"Sr1": {"Vzz_1e21_V_per_m2": -2.49, "asymmetry": 0.03, "isotope": "87Sr", "quadrupole_coupling_size_MHz": 18.3, "highest_NQR_line_MHz": 3.06}, "Sr2": {"Vzz_1e21_V_per_m2": 1.3, "asymmetry": 0.78, "isotope": "87Sr", "quadrupole_coupling_size_MHz": 9.62, "highest_NQR_line_MHz": 1.52}, "La": {"Vzz_1e21_V_per_m2": 10.5, "asymmetry": 0.01, "isotope": "139La", "quadrupole_coupling_size_MHz": 52.5, "highest_NQR_line_MHz": 11.3}, "V": {"Vzz_1e21_V_per_m2": 2.93, "asymmetry": 0.74, "Vzz_axis": "at right angles to c (towards a neighbouring O)", "isotope": "51V", "quadrupole_coupling_size_MHz": 3.68, "highest_NQR_line_MHz": 0.742}, "O1": {"Vzz_1e21_V_per_m2": 4.29, "asymmetry": 0.47, "isotope": "17O", "quadrupole_coupling_size_MHz": 2.66, "highest_NQR_line_MHz": 0.767}, "O2": {"Vzz_1e21_V_per_m2": 2.47, "asymmetry": 0.42, "isotope": "17O", "quadrupole_coupling_size_MHz": 1.53, "highest_NQR_line_MHz": 0.444}}}, "structure": {"cell": {"a": 7.68, "c": 7.854}, "sites": [["Sr", "2a", 0, 0, 0], ["Sr", "4c", 0, 0.5, 0], ["La", "2b", 0, 0, 0.5], ["V", "8f", 0.25, 0.25, 0.25], ["O", "8h", 0.2624, 0.2644, 0], ["O", "16i", 0.0065, 0.2479, 0.243]], "relaxed_in": "r²SCAN+U (U = 1 eV on V)", "starting_structure": "a guess, made by putting other elements into another crystal's structure, and relaxing or resizing it with learned potentials"}, "ground_state": {"method": "r²SCAN+U", "program": "dft", "energy_above_hull_meV_per_atom": 0, "magnetic_order": "antiferromagnetic"}, "notes_on_the_results": {"notes": ["By Löwdin's projections, V's d orbitals hold 3.24 electrons, and dxy + dx²−y² − (dxz + dyz)/2 − dz² is +0.46, with z along the axis of Vzz. These counts move charge from anions to cations, so they compare only between sites with like neighbours, and to about 0.03 electron. A positive imbalance makes Vzz more positive, but uneven p orbitals, which aren't counted, often outweigh it.", "At Sr1, Sr2, La, O1 and O2, a coarser mesh of k-points may change the gradient by up to a quarter, or by 0.04 × 10²¹ V/m² where it is small.", "The gradients are those of the magnetic state, whose order, uneven filling of the orbitals or slight distortion can give a site a gradient or an asymmetry that the structure's symmetry forbids. Where it makes a site's atoms differ, the largest is given. Vzz runs from +1.24 to +1.30 at Sr2. An NQR line leaves out the hyperfine field of that order, which would split it.", "The remaining notes are on the crystal's structure and ground state.", "The crystal's relaxation began in space group Im-3m with 20 atoms in the primitive cell, and didn't keep that symmetry.", "Against the structure on which the magnetic orders were first compared, the lowest one's relaxation strains the crystal by up to 1.5% and shifts atoms by up to 0.14 Å.", "The electrons with a U may settle in several states, and this is the lowest that a search found in this cell.", "The crystal comes out as a metal with its U, which suits insulators: a U favours moments, and an order of charges or orbitals that would open a gap can be missed."]}, "run_times": {"this_property": ["r²SCAN+U single point with electric field gradients, 2 runs (40 atoms, spin-polarised): 62 s (108 k-points) and 99 s (240 k-points) on 16 vCPUs (AMD EPYC).", "r²SCAN+U single point (40 atoms, 200 k-points, spin-polarised): 2.1 min on 16 vCPUs (AMD EPYC).", "Together these used 77 vCPU-minutes."]}}